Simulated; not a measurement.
{"formula": "K2TlRhBr6", "space_group": "R-3", "property": "effective masses", "method": {"name": "r²SCAN+rVV10 without spin–orbit coupling or phonons, as the bare bands' conductivity masses, averaged over each edge's carriers at 300 K", "program": "The DFT code and BoltzTraP2 26.3.1"}, "notes": ["A carrier's mass is the harmonic mean over directions.", "The distance to the next band is the least at one k-point, among the states within 0.1 eV of the edge.", "Spin–orbit coupling on its heavy atoms can change the masses markedly.", "Coordinates of k are in the reciprocal axes of the conventional cell.", "The remaining notes are on the crystal's structure and ground state.", "In our tests on compounds of Rh, Ir, Pd, Pt or Au with oxygen or a halogen, the gap in r²SCAN+rVV10 was typically 30 to 50% narrower than HSE06's, which may itself be too wide.", "With spin–orbit coupling a gap in r²SCAN+rVV10 is usually too narrow, so it needn't be nearer the real one than the gap without."], "caution": "Some of these results are doubtful; see the notes after them.", "structure": {"cell": {"a": 7.951, "c": 17.479}, "sites": [["K", "6c", 0, 0, 0.2597], ["Tl", "3a", 0, 0, 0], ["Rh", "3b", 0, 0, 0.5], ["Br", "18f", 0.0521, 0.2805, 0.5814]], "relaxed_in": "r²SCAN+rVV10", "starting_structure": "a calculated one from the Alexandria database"}, "values": {"electron_mass_mₑ": 0.6, "electron_masses_by_direction_mₑ": {"in the ab plane": 0.51, "along c": 0.93}, "electron_density_of_states_mass_mₑ": 4.0, "effective_density_of_conduction_states_at_300_K_per_cm3": 2e+20, "conduction_bottom_at": "zone-boundary point k = (0.5, 0, 0.5)", "distance_to_the_next_conduction_band_eV": 0.0, "hole_mass_mₑ": 5.1, "hole_masses_by_direction_mₑ": {"in the ab plane": 5.4, "along c": 4.5}, "hole_density_of_states_mass_mₑ": 10, "effective_density_of_valence_states_at_300_K_per_cm3": 8.2e+20, "valence_top_at": "zone-boundary point k = (0, 0.5, 1)", "distance_to_the_next_valence_band_eV": 0.11}, "ground_state": {"method": "r²SCAN+rVV10", "program": "dft", "energy_above_hull_meV_per_atom": 43, "magnetic_order": "none"}, "notes_on_the_results": {"notes": ["HSE06 puts the valence top at zone-boundary point k = (0.5, 0, 0.5), so the holes' masses may differ from these."], "on_the_method": {"known_error": "We have no test on bands as narrow as its holes', whose masses depend strongly on the functional, and whose real carriers often hop as small polarons."}}, "run_times": {"this_property": ["r²SCAN+rVV10 single point with band energies, 2 runs (10 atoms, 3×3×3 k-mesh): 9 s (bands at 1 k-point) and 12 s (bands at 30 k-points) on 4 vCPUs (Intel Xeon).", "r²SCAN+rVV10 single point with band energies, 5 runs (10 atoms, 3×3×3 k-mesh): from 9 s (bands at 265 k-points) to 15 s (bands at 320 k-points) on 16 vCPUs (Intel Xeon), summing to 59 s.", "BoltzTraP2, band interpolation and Boltzmann transport (10 atoms, 6 bands, 748 irreducible k-points): 18 s on 4 vCPUs (AMD EPYC).", "Together these used 18 vCPU-minutes."]}}